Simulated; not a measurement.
{"formula": "MgTa2N4", "space_group": "Cmcm", "property": "Seebeck coefficient against doping and temperature", "of": {"carriers": "electrons"}, "method": {"name": "Boltzmann equation at a constant relaxation time, on HSE06's bands with spin–orbit coupling, as our own script fitted them to its levels and r²SCAN's", "program": "The DFT code and BoltzTraP2 26.3.1", "known_error": "In our tests on 16 doped crystals with gaps under 1 eV in r²SCAN, it missed 66 measured coefficients by 20 μV/K in the median, and nine in ten by under 70. Our checks add no k-points between the lines that a note describes, so a value can occasionally be off by several times what they show, above all where many bands cross near an edge, as in a supercell."}, "notes": ["Each mass is that of one parabolic band with as many electrons and the same conductivity or Seebeck coefficient.", "The values without an axis are for grains of all orientations side by side.", "While one sign of carrier conducts, the coefficient depends on how the relaxation time changes with energy, and not on its length. The second set of values has scattering in proportion to the density of states, which in doped crystals missed measurements by more, nearly always falling short, and sometimes had the wrong sign.", "The highest power factor is sought among the dopings of 10¹⁷ to 10²¹ per cm³ that give the coefficient the carriers' own sign, and leave the Fermi level within 0.5 eV of the gap.", "Doping only moves the Fermi level in the static crystal's bands, which is crude at 10²¹ per cm³. Phonon drag and polarons are left out, and whether the crystal can be so doped or so heated isn't calculated."], "values": {"net_doping_per_cm3": [1e+18, 1e+19, 1e+20, 1e+21], "seebeck_coefficient_microvolt_per_K": {"300 K": [-476, -280, -107, -29], "600 K": [-564, -366, -180, -57], "900 K": [-618, -421, -230, -82]}, "seebeck_coefficient_with_scattering_by_density_of_states_microvolt_per_K": {"300 K": [-439, -244, -77, -21], "600 K": [-518, -321, -134, -34], "900 K": [-564, -368, -177, -47]}, "seebeck_coefficient_by_axis_microvolt_per_K": {"a": {"300 K": [-473, -277, -105, -31], "600 K": [-561, -364, -178, -60], "900 K": [-617, -420, -230, -87]}, "b": {"300 K": [-502, -305, -125, -31], "600 K": [-591, -393, -202, -57], "900 K": [-641, -444, -250, -77]}, "c": {"300 K": [-464, -268, -92, -6], "600 K": [-537, -339, -149, -18], "900 K": [-577, -381, -186, -34]}}, "conductivity_over_relaxation_time_1e18_per_ohm_m_s": {"300 K": [0.043, 0.43, 4.2, 37], "600 K": [0.042, 0.42, 4.1, 36], "900 K": [0.041, 0.41, 4.0, 35]}, "conductivity_over_relaxation_time_by_axis_1e18_per_ohm_m_s": {"a": {"300 K": [0.087, 0.87, 8.4, 71], "600 K": [0.083, 0.83, 8.1, 71], "900 K": [0.08, 0.8, 7.8, 70]}, "b": {"300 K": [0.021, 0.21, 2.5, 32], "600 K": [0.025, 0.26, 2.8, 31], "900 K": [0.028, 0.28, 2.9, 30]}, "c": {"300 K": [0.02, 0.2, 1.8, 6.3], "600 K": [0.017, 0.17, 1.5, 6.2], "900 K": [0.014, 0.14, 1.3, 5.9]}}, "undoped_seebeck_coefficient_microvolt_per_K": {"600 K": 47, "900 K": -81}, "undoped_seebeck_coefficient_with_scattering_by_density_of_states_microvolt_per_K": {"600 K": 490, "900 K": 138}, "undoped_seebeck_coefficient_by_axis_microvolt_per_K": {"a": {"600 K": -258, "900 K": -335}, "b": {"600 K": 298, "900 K": 97}, "c": {"600 K": 507, "900 K": 355}}, "undoped_conductivity_over_relaxation_time_1e18_per_ohm_m_s": {"600 K": 1.4e-05, "900 K": 0.0017}, "undoped_conductivity_over_relaxation_time_by_axis_1e18_per_ohm_m_s": {"a": {"600 K": 2.2e-05, "900 K": 0.0026}, "b": {"600 K": 1e-05, "900 K": 0.0014}, "c": {"600 K": 8.8e-06, "900 K": 0.00098}}, "undoped_carriers_of_each_sign_per_cm3": {"600 K": 150000000000000.0, "900 K": 2.2e+16}, "fermi_level_above_the_conduction_band_bottom_eV": {"300 K": [-0.08, -0.02, 0.08, 0.38], "600 K": [-0.21, -0.09, 0.06, 0.37], "900 K": [-0.37, -0.18, 0.02, 0.36]}, "conductivity_mass_in_electron_masses": {"300 K": [0.66, 0.66, 0.66, 0.77], "600 K": [0.67, 0.67, 0.68, 0.78], "900 K": [0.69, 0.7, 0.7, 0.8]}, "seebeck_mass_in_electron_masses": {"300 K": [0.87, 0.87, 0.84, 0.98], "600 K": [0.86, 0.86, 0.86, 0.96], "900 K": [0.88, 0.88, 0.89, 0.95]}, "highest_power_factor_over_relaxation_time_1e10_W_per_m_K2_s": {"300 K": 5.0, "600 K": 14, "900 K": 27}, "doping_at_that_power_factor_per_cm3": {"300 K": 6e+19, "600 K": 3e+20, "900 K": 4e+20}, "seebeck_coefficient_at_that_power_factor_microvolt_per_K": {"300 K": -137, "600 K": -119, "900 K": -128}, "gap_of_these_bands_eV": 1.29}, "structure": {"cell": {"a": 3.017, "b": 9.892, "c": 10.418}, "sites": [["Mg", "4c", 0, 0.1127, 0.25], ["Ta", "8f", 0, 0.3682, 0.0811], ["N", "4a", 0, 0, 0], ["N", "4c", 0, 0.4583, 0.25], ["N", "8f", 0, 0.2631, 0.6142]], "relaxed_in": "r²SCAN", "starting_structure": "a calculated one from the Alexandria database"}, "ground_state": {"method": "r²SCAN", "program": "dft", "energy_above_hull_meV_per_atom": 89, "magnetic_order": "none"}, "notes_on_the_results": {"notes": ["The bands are r²SCAN's, corrected by a fit to HSE06's own levels at 43 k-points. Near the edges the fit misses a point that is left out of it by about 2 meV, on average.", "The bands have a gap of 1.29 eV, against a gap of 0.78 eV in r²SCAN with spin–orbit coupling.", "Within 0.3 eV of their bottom, the conduction bands have minima at the zone-boundary point k = (0, 1, 0) (one valley). Here k is in the reciprocal axes of the conventional cell. Valleys with a barrier of under 15 meV between them count as one. Where two bands cross, the interpolation can make the crossing look like a valley.", "The sums count the calculated bands' states within 1.2 eV of the band edges, with BoltzTraP2's limit on the Fermi function's argument (fd._FD_XMAX) set to 60. For the second set, our script finds the mean squared velocity at each energy in bins of 0.005 meV, on up to eight randomly shifted k-meshes.", "BoltzTraP2 interpolated the bands from 406 k-points that symmetry leaves distinct, and misses further points near the edges by about 1 meV. The crystal's lattice planes lie up to 10.4 Å apart, so each k-point near a band edge was put on a line of 12 across the zone, at right angles to those planes. As a check, the sums were repeated with lines of half as many, and with a Fourier series that is smoother from one line to the next, each time with other random shifts. That changes the given tables of Seebeck coefficients and conductivities by 2% or less, with a coefficient's size taken as at least 86 μV/K and at most 500.", "The undoped values hang on the gap, and the coefficient above all on the assumption that electrons and holes have the same relaxation time. At 900 K the two sets disagree even in its sign, so the bands alone don't settle it. At 600 and 900 K they hold only for a perfect crystal, since a real one's defects can outnumber so few carriers. At 300 K so few carriers cross the gap that they aren't given.", "The remaining notes are on the crystal's structure and ground state.", "At its size, the gap in r²SCAN is typically 20 to 40% too narrow, by our tests, and can be under half the real one."]}, "run_times": {"this_property": ["r²SCAN+SOC single point with band energies, 6 runs (14 atoms, 180 k-points): from 11 s (bands at 54 k-points) to 24 s (bands at 95 k-points) on 16 vCPUs, summing to 1.7 min.", "Gaussian-process model of a hybrid's correction to the bands, 3 runs: 2 to 3 s each on 4 vCPUs (AMD EPYC), summing to 7 s.", "HSE06+SOC single point with band energies, 2 runs (14 atoms, 24 k-points, light settings): 52 s (bands at 14 k-points) and 1.7 min (bands at 18 k-points) on 16 vCPUs (AMD EPYC).", "BoltzTraP2, band interpolation and Boltzmann transport, 3 runs (14 atoms, 7 bands): from 15 s (406 irreducible k-points) to 17 s (318 irreducible k-points) on 4 vCPUs (AMD EPYC), summing to 48 s.", "BoltzTraP2, band interpolation and search for valleys (14 atoms, 7 bands, 205 irreducible k-points): 5 s on 4 vCPUs (AMD EPYC).", "Together these used 73 vCPU-minutes."]}}